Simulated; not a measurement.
{"formula": "YIr2", "space_group": "Fd-3m", "property": "electron–phonon coupling and superconductivity", "method": {"name": "Harmonic phonons and their coupling to the electrons by linear response in PBEsol, with spin–orbit coupling, and then the isotropic Eliashberg equations, with an assumed μ* of 0.13, the conventional value (arXiv:cond-mat/9604124), which we take at the phonons' root mean square energy", "program": "dft", "known_error": "In our tests on 11 heavy superconductors it gave 0.4 to 3.4 times the measured transition temperatures, and typically 0.8 times."}, "notes": ["The mesh of phonons stands for a supercell 13 Å wide. The electrons' smearing of 0.4 eV, with which the phonons were calculated, can hide a weak charge-density wave. For the sums over the Fermi surface, the phonons and their coupling were interpolated onto a much denser mesh.", "Our own script gets the gap at 0 K, which is Δ and not 2Δ, from the isotropic transition by Mitrović's fit, the coherence length from that gap, and the penetration depth from λ and the plasma energy, as means over directions for a crystal without defects.", "It's in PBEsol since the DFT code's linear response in r²SCAN doesn't take spin–orbit coupling."], "caution": "Some of these results are doubtful; see the notes after them.", "structure": {"origin_choice": 2, "cell": {"a": 7.539}, "sites": [["Y", "8a", 0.125, 0.125, 0.125], ["Ir", "16d", 0.5, 0.5, 0.5]], "relaxed_in": "r²SCAN", "starting_structure": "a measured one from the Crystallography Open Database"}, "values": {"electron_phonon_coupling_lambda": 0.7, "lambda_by_the_element_that_moves": {"Y": 0.13, "Ir": 0.57}, "three_lowest_branches_share_of_lambda_percent": 18, "most_strongly_coupled_share_of_the_zone_that_gives_half_of_lambda_percent": 39, "superconducting_temperature_K": 3.6, "superconducting_temperature_at_other_mu_star_K": {"0.10": 4.9, "0.16": 2.6}, "superconducting_temperature_anisotropic_K": 4.4, "superconducting_temperature_by_mcmillans_formula_K": 3.9, "superconducting_temperature_by_allen_and_dynes_formula_K": 4.0, "superconducting_gap_meV": 0.57, "gap_spread_percent": 53, "london_penetration_depth_nm": 130, "coherence_length_nm": 35, "sommerfeld_coefficient_with_phonon_enhancement_mJ_per_K2_per_mol_of_formula_units": 13, "states_of_both_spins_at_fermi_level_per_eV_per_atom": 1.05, "plasma_energy_eV": 2.0, "root_mean_square_fermi_speed_1e6_m_per_s": 0.16, "coupling_weighted_logarithmic_mean_phonon_energy_meV": 12, "coupling_weighted_root_mean_square_phonon_energy_meV": 14, "lambda_times_mean_square_phonon_energy_meV2": 140, "phonon_energy_below_which_half_of_lambda_lies_meV": 11, "highest_phonon_energy_meV": 28}, "measured": ["Measured: superconducting temperature 2.18 K.", "Measured: superconducting temperature 2.1 K (Laves)."], "ground_state": {"method": "r²SCAN", "program": "dft", "energy_above_hull_meV_per_atom": 0, "magnetic_order": "none"}, "notes_on_the_results": {"notes": ["The values aren't for the structure given, but for the one to which it relaxes again in PBEsol without spin–orbit coupling, where its volume is 1.8% smaller.", "The density of states is averaged over much less than 0.1 eV, and a mean over that range differs from it.", "The anisotropic transition temperature is from equations that let the gap vary over the Fermi surface, and follow the density of states away from the Fermi level. At a quarter of that temperature, the middle 90% of the states at the Fermi level have gaps of 0.50 to 0.85 meV, a spread of 53% of their mean.", "With an eighth of the points on the mesh for the Fermi surface, λ comes out within 1%, and the transition within 0.1 K. The density of states on the mesh for the Fermi surface is 7% above the converged one, so λ is probably about as much too high. The figure that is given for the states at the Fermi level is the converged one, and not the mesh's. There were 2 runs, in which the phonons' mesh, the k-points and the Fermi surface's mesh stood for supercells of the following widths. At 13, 39 and 104 Å, the Fermi surface wasn't well resolved, and λ was 0.74. The run at 13, 39 and 156 Å gave this result. The phonons' own mesh wasn't refined. At q = (0.5, 0.5, 0.5) in the reciprocal axes of the cell that is given, where a distortion would double the primitive cell, the phonons are merely interpolated, so an instability there could be missed.", "The Fermi level lies on a narrow peak, where the density of states is 37% above its mean over about 0.2 eV either way. The smeared phonons don't feel that peak, and scattering would wash it out, so λ may be too high.", "The remaining notes are on the crystal's structure and ground state.", "Spin–orbit coupling takes the ground state's density of states at the Fermi level from 0.52 to 0.73 per eV per atom. So large a change may come from a sharp peak, and is then unreliable."]}, "run_times": {"this_property": ["PBEsol single point, 2 runs (6 atoms): 5 s (5×5×5 k-mesh) and 6 s (1,024 k-points) on 4 vCPUs (AMD EPYC).", "PBEsol relaxation (6 atoms, 7×7×7 k-mesh, 4 steps): 6 s on 4 vCPUs (AMD EPYC).", "PBEsol+SOC DFPT electron–phonon coupling with its ground state, Boltzmann resistivity and Eliashberg equations, 2 runs (6 atoms, 432 k-points, 16-point q-mesh): 2.1 h (8,192-point fine k- and q-mesh) and 2.4 h (27,648-point fine k- and q-mesh) on 60 vCPUs (Intel Xeon).", "Together these used 272 vCPU-hours."]}}